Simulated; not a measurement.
{"formula": "CaLaRhCu", "space_group": "Amm2", "property": "relaxed structure and formation energy", "method": {"name": "r²SCAN", "program": "dft", "known_error": "On alloys and other crystals with few anions or none in our tests, it missed measured formation enthalpies by 0.05 eV per atom and volumes by 1.5% on average. Its competing phases and elements may have used any of our builds. Put on one zero, their energies agreed within 0.13 meV per atom in nine of ten, but about one magnetic run in fifty ended in another state."}, "notes": ["A learned potential took the relaxation's first steps, and DFT finished it. No distortion of lower symmetry was looked for, except any that an order of spins or orbitals brings, so the crystal may be unstable against one.", "The hull is built from a list of measured and predicted phases of these elements, in the same method. Most of those were relaxed by a learned potential and then loosely by DFT, which in a few left the potential's cell as it was.", "In our tests the cohesive energies of 22 transition metals missed by 0.4 eV per atom on average, and a compound carries its elements' errors in proportion.", "The states at the Fermi level are averaged over about 0.1 eV.", "The formation energy is relative to fcc Ca, double hcp La, fcc Rh and fcc Cu.", "Our list of phases has no other structure of this formula, so none was compared."], "values": {"formation_energy_eV_per_atom": -0.432, "energy_above_hull_meV_per_atom": 28, "cohesive_energy_eV_per_atom": 4.27, "band_gap_eV": 0.0, "states_at_fermi_level_per_eV_per_atom": 0.6, "unenhanced_sommerfeld_coefficient_mJ_per_K2_per_mol_of_atoms": 1.42, "density_g_per_cm3": 6.11, "volume_Å3_per_atom": 23.49, "magnetic_order": "none", "dimensions_of_bonding": 3, "is_polar": true, "nearest_neighbours_Å": {"Rh–Cu": 2.63, "La–Rh": 2.97, "Ca–Cu": 3.0}, "neighbours": {"Ca": "4 Cu at 3.00 Å, 3 Rh (2 at 3.16 and 1 at 3.21 Å) and 6 La (2 at 3.75 and 4 at 3.83 Å)", "La": "4 Rh at 2.97 Å, 3 Cu (2 at 3.07 and 1 at 3.33 Å), 6 Ca (2 at 3.75 and 4 at 3.83 Å) and 4 La (2 at 4.03 and 2 at 4.13 Å)", "Rh": "2 Cu at 2.63 Å (104° apart), 4 La at 2.97 Å and 3 Ca (2 at 3.16 and 1 at 3.21 Å)", "Cu": "2 Rh at 2.63 Å (104° apart), 4 Ca at 3.00 Å and 3 La (2 at 3.07 and 1 at 3.33 Å)"}, "lowest_mixture_of_other_formulas": [{"formula": "CaCu", "space_group": "P2_1/m", "share_of_atoms": 0.5, "formation_energy_eV_per_atom": -0.108, "structure_is_from": "the Materials Project"}, {"formula": "LaRh", "space_group": "P6_3/mmc", "share_of_atoms": 0.5, "formation_energy_eV_per_atom": -0.812, "structure_is_from": "Alexandria"}], "energy_above_that_mixture_meV_per_atom": 28}, "structure": {"cell": {"a": 4.127, "b": 4.033, "c": 11.288}, "sites": [["Ca", "2a", 0, 0, 0], ["La", "2b", 0.5, 0, 0.277], ["Rh", "2a", 0, 0, 0.7156], ["Cu", "2b", 0.5, 0, 0.5718]], "relaxed_in": "r²SCAN", "before_relaxation": {"source": "a calculated one from the Alexandria database", "space_group": "Amm2", "cell": {"a": 4.196, "b": 4.02, "c": 11.307}, "sites": [["Ca", "2a", 0, 0, 0], ["La", "2b", 0.5, 0, 0.2773], ["Rh", "2a", 0, 0, 0.7183], ["Cu", "2b", 0.5, 0, 0.5705]]}}, "notes_on_the_results": {"notes": ["The relaxed crystal is itself among the listed phases, one from Alexandria.", "No lower state came from starting with parallel spins."]}, "run_times": {"relaxation_and_ground_state": ["The learned potential PET-MAD, first guess at the structure, which DFT may not use (4 atoms): 11 s on 4 vCPUs (Intel Xeon).", "r²SCAN single point, 4 runs (4 atoms): from 5 s (420 k-points, light settings) to 17 s (420 k-points, spin-polarised, light settings) on 4 vCPUs (AMD EPYC), summing to 44 s.", "r²SCAN relaxation (4 atoms, 400 k-points, 6 steps): 22 s on 4 vCPUs (AMD EPYC).", "r²SCAN relaxation (4 atoms, 2,304 k-points, 7 steps): 27 s on 16 vCPUs (AMD EPYC).", "r²SCAN single point with band energies (4 atoms, 480 k-points, bands at 358 k-points): 22 s on 4 vCPUs (AMD EPYC).", "Together these used 14 vCPU-minutes."]}}